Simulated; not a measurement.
{"formula": "La4MgCo", "space_group": "F-43m", "property": "electron–phonon coupling and superconductivity", "method": {"name": "An attempt at harmonic phonons and their coupling to the electrons by linear response in r²SCAN, without spin–orbit coupling", "program": "dft", "known_error": "In our tests, several metals that have been made had an imaginary phonon in PBEsol, and of the 48 that didn't, three had one in r²SCAN."}, "notes": ["The remaining notes are on the crystal's structure and ground state.", "r²SCAN puts the magnetic metals Cr, Fe and Co too low in energy beside many of their compounds, so one that has been made can seem unstable, most of all where that element is among its competing phases."], "values": {"electron_phonon_coupling_lambda": null, "superconducting_temperature_K": null}, "structure": {"cell": {"a": 14.185}, "sites": [["La", "16e", 0.0933, 0.0933, 0.0933], ["La", "24f", 0.3089, 0, 0], ["La", "24g", 0.5624, 0.25, 0.25], ["Mg", "16e", 0.3275, 0.3275, 0.3275], ["Co", "16e", 0.8898, 0.8898, 0.8898]], "relaxed_in": "r²SCAN", "starting_structure": "a calculated one from the Materials Project"}, "ground_state": {"method": "r²SCAN", "program": "dft", "energy_above_hull_meV_per_atom": 19, "magnetic_order": "none"}, "notes_on_the_results": {"notes": ["No value is given. In r²SCAN it has an imaginary harmonic phonon, of 4.3i meV at Γ. The crystal may distort, or be held by its atoms' own motion, or the functional may be wrong. A mode this small can also come from too few k-points. Over the three modes of that frequency, Co has 59% of the atoms' mean square displacement and La 41%. Of the mean square motion between Co and its nearest neighbours (La), 45% is along the bonds and the rest across them."]}, "run_times": {"this_property": ["r²SCAN single point, 2 runs (24 atoms): 12 s (16 k-points) and 65 s (5×5×5 k-mesh) on 4 vCPUs (AMD EPYC).", "r²SCAN relaxation (24 atoms, 4×4×4 k-mesh, 2 steps): 15 s on 16 vCPUs (AMD EPYC).", "r²SCAN DFPT electron–phonon coupling with its ground state, Boltzmann resistivity and Eliashberg equations, stopped early after an imaginary phonon (24 atoms, 32 k-points, 4-point q-mesh): 4.0 min on 60 vCPUs (Intel Xeon).", "Together these used 4.2 vCPU-hours."]}}